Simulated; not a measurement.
{"formula": "TaPt6Al", "space_group": "P4/mmm", "property": "optical response and colour of a metal", "method": {"name": "r²SCAN", "program": "dft", "known_error": "In our tests on 21 metals, its reflectance near 633 nm missed the measured one by 4 percentage points in the median, but by 19 to 28 in copper, TiN and AuAl₂, and in an earlier test by 38 in VN."}, "notes": ["The spectrum is that of independent particles, without local fields or spin–orbit coupling. The free electrons' damping isn't calculated, but taken as 0.1 eV. The transitions between bands are smeared by 0.1 eV, and their lifetimes, which would smooth peaks and dips, are left out.", "A reflectance is a flat surface's at normal incidence, and the colour is that of its mirror reflection in daylight. They and ε are means over polarisations. The film is free-standing and has that mean ε, and the sunlight is AM1.5G. The sphere is far smaller than the wavelength, and a value for a range is a mean over photon energy.", "The lowest plasmon is taken as the first energy at which ε₁ rises through zero with an ε₂ under 2, or under 5 if that zero is sharp."], "values": {"unscreened_plasma_energy_of_free_electrons_eV": 2.02, "least_unscreened_plasma_energy_over_polarisations_eV": 1.93, "polarisation_of_plasmon_and_onset": "along c", "lowest_plasmon_eV": null, "interband_onset_eV": null, "reflectance_percent": {"450 nm": 61, "550 nm": 58, "633 nm": 57, "650 nm": 57}, "permittivity_at_633_nm": {"ε1": 17, "ε2": 32}, "interband_ε2": {"0.5 eV": 15, "0.75 eV": 27, "1 eV": 30, "1.25 eV": 29, "1.5 eV": 30, "2 eV": 32, "3 eV": 27, "5 eV": 9.1}, "colour_CIELAB": {"L*": 81, "a*": 0, "b*": -3, "C*": 3}, "sunlight_absorbed_by_an_opaque_piece_percent": 42, "daylight_through_a_10_nm_film_percent": 12, "width_of_hyperbolic_range_eV": 0.0, "absorption_of_a_small_sphere_in_water_um2_per_um3": {"400 to 700 nm": 7.2, "700 to 1350 nm": 2.4}, "mean_interband_ε2_from_800_to_2500_nm": 28}, "structure": {"cell": {"a": 3.941, "c": 7.836}, "sites": [["Ta", "1a", 0, 0, 0], ["Pt", "1c", 0.5, 0.5, 0], ["Pt", "1d", 0.5, 0.5, 0.5], ["Pt", "4i", 0, 0.5, 0.2481], ["Al", "1b", 0, 0, 0.5]], "relaxed_in": "r²SCAN", "starting_structure": "a calculated one from the Alexandria database"}, "ground_state": {"method": "r²SCAN", "program": "dft", "energy_above_hull_meV_per_atom": 1, "magnetic_order": "none"}, "notes_on_the_results": {"notes": ["The free electrons' plasma energy is 2.02 eV (1.9 across c and 2.2 along c). The plasmon is given for light polarised along c, where the crystal conducts best. That polarisation's ε₁ first rises through zero at 0.30 eV, but with an ε₂ of 28 that is too damped to count as a plasmon. That polarisation has no plasmon up to 24 eV.", "Up to 8 eV, the mean ε₂ of the transitions between bands has a local peak of 35 at 1.7 eV. For light polarised along c, the ε₂ of the transitions between bands is already over 1 at 0.3 eV, the lowest energy that is looked at, so no onset is given.", "At 633 nm, depending on the polarisation, it reflects 57% across c and 55% along c, a contrast of 2 points.", "The absorption of a small sphere of it in water has no strong, clear peak between 0.5 and 5 eV, but rises to 58 μm² per μm³ by 5 eV. The sphere's plasmon needs ε₁ near −3.5 and a small ε₂.", "From 3.68 eV to 4.12 eV, ε₁ is negative for one polarisation and positive for another, and that is the widest of several such stretches. But to count as hyperbolic it has to be larger in size than ε₂ in both, and no such range is 0.05 eV wide. Within that stretch it comes nearest at 3.96 eV, where ε is −5.2 + 15i across c and 2.6 + 17i along c."]}, "run_times": {"this_property": ["r²SCAN single point with independent-particle optics (8 atoms, 486 k-points, 137 bands, k·p interpolation between the k-points): 1.7 min on 4 vCPUs (AMD EPYC)."]}}